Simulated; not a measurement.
{"formula": "Cs2LiIr(CN)6", "space_group": "Fm-3m", "property": "band gap under pressure", "method": {"name": "r²SCAN, from cells of slightly less and more volume with the shape and atoms relaxed, at 0 K", "program": "dft", "known_error": "In our tests of r²SCAN on nine mostly stiff crystals without moments, the gap's dE/d ln V was on average 1.0 eV from the measured one and its dE/dP 7 meV per GPa, though a soft crystal's error per GPa can be many times that."}, "notes": ["The slopes leave out spin–orbit coupling, which can change them.", "The remaining notes are on the crystal's structure and ground state.", "The gap in r²SCAN is typically 20 to 30% too narrow, by our tests.", "With spin–orbit coupling a gap in r²SCAN is usually too narrow, so it needn't be nearer the real one than the gap without."], "caution": "Some of these results are doubtful; see the notes after them.", "values": {"gap_slope_with_pressure_meV_per_GPa": null, "gap_slope_with_log_volume_eV": null, "least_direct_gap_slope_with_log_volume_eV": 0.01, "hydrostatic_bulk_modulus_GPa": 28.0}, "structure": {"cell": {"a": 10.719}, "sites": [["Cs", "8c", 0.25, 0.25, 0.25], ["Li", "4a", 0, 0, 0], ["Ir", "4b", 0.5, 0.5, 0.5], ["C", "24e", 0.3127, 0, 0], ["N", "24e", 0.2043, 0, 0]], "relaxed_in": "r²SCAN", "starting_structure": "a measured one from the Crystallography Open Database"}, "ground_state": {"method": "r²SCAN", "program": "dft", "energy_above_hull_meV_per_atom": 14, "band_gap_eV": 5.92, "band_gap_with_spin_orbit_eV": 5.71, "magnetic_order": "none"}, "notes_on_the_results": {"notes": ["With 2% less and more volume (steps of 0.02 in ln V), and the shape and atoms relaxed, the pressure changes by +0.60 and −0.52 GPa, which is a bulk modulus of 28.0 GPa.", "The r²SCAN gap changes by −15 meV when squeezed and by +5 meV when stretched. Those make no single slope, as the bottom of the conduction bands moves to another k-point when squeezed. The squeezed side alone gives a dE/d ln V of 0.74 eV and the stretched side 0.26, and neither counts as a result.", "The least direct gap changes by 0 meV when squeezed and by 0 meV when stretched, so its dE/d ln V is 0.01 eV and its dE/dP is −0.4 meV per GPa.", "A slope of under 1 eV in the volume is within the method's error, so even its sign is unsure."]}, "run_times": {"this_property": ["r²SCAN relaxation in a fixed cell, 3 runs (16 atoms, 5×5×5 k-mesh): from 6 s (1 step) to 9 s (4 steps) on 16 vCPUs (AMD EPYC), summing to 24 s.", "r²SCAN single point with band energies, 3 runs (16 atoms, 3×3×3 k-mesh): from 8 s (bands at 12 k-points) to 8 s (bands at 11 k-points) on 4 vCPUs (AMD EPYC), summing to 24 s.", "Together these used 8.0 vCPU-minutes."]}}